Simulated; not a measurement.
{"formula": "Nb5Si", "space_group": "Cmmm", "property": "optical response and colour of a metal", "method": {"name": "r²SCAN", "program": "dft", "known_error": "In our tests on 21 metals, its reflectance near 633 nm missed the measured one by 4 percentage points in the median, but by 19 to 28 in copper, TiN and AuAl₂, and in an earlier test by 38 in VN."}, "notes": ["The spectrum is that of independent particles, without local fields or spin–orbit coupling. The free electrons' damping isn't calculated, but taken as 0.1 eV. The transitions between bands are smeared by 0.1 eV, and their lifetimes, which would smooth peaks and dips, are left out.", "A reflectance is a flat surface's at normal incidence, and the colour is that of its mirror reflection in daylight. They and ε are means over polarisations. The film is free-standing and has that mean ε, and the sunlight is AM1.5G. The sphere is far smaller than the wavelength, and a value for a range is a mean over photon energy. The dip is the lowest clear local minimum from 390 to 750 nm, and its place is only rough.", "The lowest plasmon is taken as the first energy at which ε₁ rises through zero with an ε₂ under 2, or under 5 if that zero is sharp. The strongest peak of energy loss can lie far higher. Over 8 eV ε₁ often grazes zero, so the plasmon can be many eV wide, and another zero could have counted. Its energy hasn't been tested against measurement."], "values": {"unscreened_plasma_energy_of_free_electrons_eV": 3.72, "least_unscreened_plasma_energy_over_polarisations_eV": 3.4, "polarisation_of_plasmon_and_onset": "along c", "lowest_plasmon_eV": 20.87, "interband_onset_eV": null, "reflectance_percent": {"450 nm": 51, "550 nm": 59, "633 nm": 63, "650 nm": 64}, "permittivity_at_633_nm": {"ε1": -6.7, "ε2": 27}, "dip_in_reflectance": {"wavelength_nm": 440, "reflectance_percent": 51}, "interband_ε2": {"0.5 eV": 114, "0.75 eV": 73, "1 eV": 53, "1.25 eV": 49, "1.5 eV": 49, "2 eV": 26, "3 eV": 19, "5 eV": 15}, "plasmonic_quality_−ε1/ε2_at_633_nm": 0.25, "colour_CIELAB": {"L*": 81, "a*": 1, "b*": 7, "C*": 7}, "sunlight_absorbed_by_an_opaque_piece_percent": 36, "daylight_through_a_10_nm_film_percent": 18, "width_of_hyperbolic_range_eV": 0.0, "absorption_of_a_small_sphere_in_water_um2_per_um3": {"400 to 700 nm": 12, "700 to 1350 nm": 3.0}, "mean_interband_ε2_from_800_to_2500_nm": 62}, "structure": {"cell": {"a": 4.37, "b": 13.571, "c": 3.481}, "sites": [["Nb", "2a", 0, 0, 0], ["Nb", "4i", 0, 0.3365, 0], ["Nb", "4j", 0, 0.1586, 0.5], ["Si", "2c", 0.5, 0, 0.5]], "relaxed_in": "r²SCAN", "starting_structure": "a calculated one from the Alexandria database"}, "ground_state": {"method": "r²SCAN", "program": "dft", "energy_above_hull_meV_per_atom": 115, "magnetic_order": "none"}, "notes_on_the_results": {"notes": ["The free electrons' plasma energy is 3.72 eV (3.5 along a, 3.4 along b and 4.3 along c). The plasmon is given for light polarised along c, where the crystal conducts best. That polarisation's ε₁ first rises through zero at 0.92 eV, but with an ε₂ of 58 that is too damped to count as a plasmon. The lowest zero that is sharp, or has little loss, is the plasmon at 20.87 eV.", "For light polarised along c, the ε₂ of the transitions between bands is already over 1 at 0.3 eV, the lowest energy that is looked at, so no onset is given. A clear window, in which it stays under 1 just above the plasmon, is looked for only where the plasmon lies under 5 eV.", "At 633 nm, depending on the polarisation, it reflects 62% along a, 63% along b and 65% along c, a contrast of 3 points.", "The absorption of a small sphere of it in water has no strong, clear peak between 0.5 and 5 eV, but rises to 36 μm² per μm³ by 5 eV. The sphere's plasmon needs ε₁ near −3.5 and a small ε₂.", "From 3.28 eV to 3.99 eV, ε₁ is negative for one polarisation and positive for another, and that is the widest of several such stretches. But to count as hyperbolic it has to be larger in size than ε₂ in both, and no such range is 0.05 eV wide. Within that stretch it comes nearest at 3.88 eV, where ε is 1.3 + 20i along a, −2.2 + 18i along b and −0.11 + 18i along c."]}, "run_times": {"this_property": ["r²SCAN single point with independent-particle optics (6 atoms, 560 k-points, 57 empty bands): 42 min on 4 vCPUs (AMD EPYC)."]}}